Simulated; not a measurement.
{"material": "amorphous Ge₆S₅₀Te₄₄", "nominal_atomic_percent": {"Ge": 6.0, "S": 50.0, "Te": 44.0}, "how_its_cells_were_made": "A learned potential (a NEP) cooled 6 melts of about 100 atoms (starting temperature 1200 K) at 0.7 K/ps, under 0.3 GPa, and another, PET-MAD, annealed them. VASP, in r²SCAN+rVV10 without spin, then relaxed each glass's atoms and volume at 0 K. The melts were cooled under a load, which was chosen to bring six trial glasses near their measured densities. So fast a quench leaves more disorder than a real glass has, and the composition may really crystallise or unmix.", "cell": "Number 4 of 6. One cell's values scatter about the glass's.", "atoms_in_the_cell": {"Ge": 6, "S": 50, "Te": 44}, "structure": {"method": "A learned potential's quench, last relaxed in r²SCAN+rVV10 by our DFT code.", "cubic_cell_side_angstrom": 14.583, "positions_angstrom": {"Ge": [[8.19, 5.49, 3.19], [9.62, 11.44, 4.49], [9.18, 1.08, 12.53], [11.19, 13.73, 11.81], [11.03, 10.05, 1.72], [7.81, 2.73, 5.05]], "S": [[0.48, 2.55, 12.16], [3.28, 0.99, 7.86], [13.24, 13.23, 12.27], [10.6, 9.52, 3.83], [2.66, 14.24, 3.69], [0.52, 6.94, 11.42], [9.51, 10.91, 11.28], [9.66, 13.71, 13.47], [9.49, 1.2, 8.3], [12.87, 11.21, 1.36], [7.66, 7.6, 3.86], [11.33, 6.43, 7.41], [1.02, 4.66, 4.16], [13.25, 4.53, 9.88], [9.23, 10.88, 0.69], [5.15, 0.88, 14.06], [4.38, 7.23, 10.95], [2.24, 10.8, 13.8], [8.29, 5.35, 1.02], [1.48, 11.65, 5.95], [10.31, 12.44, 10.15], [10.16, 8.08, 13.69], [4.42, 1.17, 9.5], [2.34, 10.65, 7.54], [7.5, 11.33, 11.48], [9.9, 11.76, 6.62], [11.47, 8.01, 0.72], [12.85, 13.13, 8.25], [5.44, 9.73, 0.95], [3.87, 2.77, 2.49], [6.37, 12.49, 5.23], [6.49, 4.23, 4.0], [7.4, 11.22, 3.99], [11.04, 1.37, 11.35], [13.5, 7.12, 3.54], [8.81, 2.69, 14.05], [2.31, 2.2, 1.41], [6.44, 1.51, 6.28], [13.44, 3.0, 7.01], [1.87, 4.6, 7.6], [8.91, 1.61, 3.46], [6.45, 10.15, 10.16], [0.35, 7.6, 2.23], [10.49, 2.41, 0.61], [3.89, 2.8, 10.71], [7.32, 1.02, 11.3], [9.34, 3.88, 6.16], [5.61, 11.57, 0.11], [1.34, 0.44, 2.44], [10.53, 13.11, 3.24]], "Te": [[2.24, 5.86, 2.29], [6.42, 4.94, 12.31], [3.16, 7.38, 14.21], [8.12, 8.76, 0.32], [11.3, 4.71, 0.85], [2.57, 3.52, 5.57], [4.17, 12.92, 2.02], [10.98, 4.56, 9.06], [13.63, 7.67, 13.21], [0.99, 9.97, 4.27], [1.92, 5.42, 12.68], [2.87, 6.78, 7.44], [5.77, 6.03, 0.21], [14.28, 10.03, 9.95], [9.69, 8.19, 7.49], [12.56, 10.66, 7.95], [4.0, 9.97, 3.04], [13.87, 8.24, 5.76], [4.29, 13.15, 11.01], [8.11, 14.35, 6.77], [6.1, 2.23, 1.11], [4.27, 10.62, 12.33], [13.83, 3.58, 1.38], [7.37, 7.33, 6.28], [14.13, 2.27, 9.3], [1.61, 13.65, 10.95], [13.92, 1.6, 14.05], [2.84, 8.97, 10.38], [2.99, 2.02, 12.83], [7.97, 6.86, 11.04], [4.53, 7.13, 3.36], [1.96, 12.95, 0.17], [14.02, 1.22, 5.53], [6.36, 11.51, 7.75], [10.54, 5.99, 11.42], [12.84, 12.45, 3.57], [7.16, 0.17, 2.67], [7.97, 2.53, 9.54], [4.51, 9.71, 6.88], [5.17, 6.26, 8.83], [10.48, 4.63, 4.07], [1.13, 14.24, 8.24], [11.95, 14.04, 6.18], [13.2, 10.51, 12.49]]}}, "density": {"method": "The volume that VASP's r²SCAN+rVV10 gave after the learned potential's quench.", "known_error": "It was about 4% under the measured density in 32 chalcogenide glasses and films.", "g_per_cm3": 4.1}, "thermal_conductivity": {"method": "Calculated by the harmonic theory of Allen and Feldman, in r²SCAN+rVV10 without spin, by our plane-wave PAW DFT code. That relaxed the cell's atoms again at its volume, to 0.003 eV/Å, and found its force constants by perturbation theory, at 300 eV and Γ. They were interpolated to 4×4×4 wavevectors. The long-ranged forces of the Born charges are left out in this cell, where the filled and empty levels at that k-point, which may be a defect's, lie within 0.5 eV, and the levels there are smeared by 0.05 eV. A mode's diffusivity sums its couplings to the others by the heat flux, and we gave that sum's delta function a Gaussian's standard deviation of 0.42 meV, which is four spacings of the lower half of the modes. The modes have Bose–Einstein statistics, and the structure is frozen at every temperature. Anharmonicity, the long free paths of sound waves, any electrons' heat and a film's interfaces are left out.", "known_error": "It usually reads low, and it failed its check on changes. For about 35 chalcogenide glasses and films at room temperature, it gave a median of about 0.75 of the measured value, and 0.6 to 1.15 for eight in ten. Most bulk selenides read about 0.7, as did Ge₂Sb₂Te₅, the best-measured film, while one laboratory's films and two Te-rich glasses mostly read high. It followed the changes among bulk Ge–Ga–Se glasses, but among like tellurides it did worse than assuming none. Other temperatures are unchecked, and many such glasses soften or crystallise below 600 K.", "at_300_k_w_per_m_k": 0.133, "along_x_y_and_z_at_300_k_w_per_m_k": [0.129, 0.13, 0.141], "by_temperature_w_per_m_k": {"100 K": 0.122, "150 K": 0.129, "200 K": 0.131, "250 K": 0.132, "300 K": 0.133, "400 K": 0.134, "500 K": 0.134, "600 K": 0.134}}, "run_times": ["r²SCAN+rVV10 relaxation, perturbation theory and Allen–Feldman sums in our DFT code (100 atoms): 656 s on 16 vCPUs (AMD EPYC)."]}